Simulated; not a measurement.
{"formula": "CsK2Np3S8", "space_group": "Pc", "property": "Mössbauer parameters", "of": {"nucleus": "237Np"}, "method": {"name": "r²SCAN+rVV10", "program": "dft", "known_error": "In our tests its isomer shifts missed 6 measured ones by 6 mm/s on average, of a range of 92."}, "notes": ["The parameters are for atoms at rest. They are calculated with harder PAW data than usual. Velocities are for the γ ray of 59.54 keV. The coupling is eQVzz, for the ground level's tabulated quadrupole moment Q of +3886 mb (Stone, IAEA, INDC(NDS)-0833, 2021). A site's number counts its element's sites in the structure's order.", "The isomer shift is against NpAl₂, from the density at the nucleus by a straight line that is fitted to the measured shifts of 6 sites. So few sites, of which only one is in a metal, make the known error itself unsure. The one of Np(VI) was missed by 16 mm/s when it was left out of the fit. We haven't compared this nucleus's calculated couplings with measured ones.", "Spin–orbit coupling is left out, which can move the gradients at and beside Np. In our tests it moved some heavy elements' by next to nothing, and Bi's in Bi₂Se₃ by over half.", "The gradients are those of the magnetic state, whose order, uneven filling of the orbitals or slight distortion can give a site a gradient or an asymmetry that the structure's symmetry forbids.", "The remaining notes are on the crystal's structure and ground state.", "A partly filled 5f shell has several states in r²SCAN, and a calculation can end in one that is up to 0.1 eV per atom above the lowest, with another gap and another ranking of the magnetic orders. An order of the 5f electrons can distort a crystal far more here than it really does: in our tests it strained a cubic one by 3.5%.", "The ground state's moments on neptunium are the spins alone, without the orbital moments that spin–orbit coupling brings. The real moments on neptunium, and their order, may be quite different, or they may vanish.", "r²SCAN puts the filled 5f levels of neptunium too high and the empty ones too low, so the real gap may be much wider than r²SCAN's.", "r²SCAN+rVV10 can choose the wrong magnetic order, or give one to a crystal that really has none."], "caution": "The crystal's structure or ground state is in some doubt; see the notes after the results.", "structure": {"cell": {"a": 8.743, "b": 8.128, "c": 14.259, "beta": 118.13}, "sites": [["Cs", "2a", 0, 0.2488, 0], ["K", "2a", 0.0829, 0.2491, 0.3782], ["K", "2a", 0.1894, 0.2482, 0.7564], ["Np", "2a", 0.582, 0.2512, 0.3791], ["Np", "2a", 0.5832, 0.4995, 0.1277], ["Np", "2a", 0.584, 0.001, 0.6284], ["S", "2a", 0.3928, 0.243, 0.6327], ["S", "2a", 0.4002, 0.482, 0.4167], ["S", "2a", 0.4051, 0.0168, 0.4214], ["S", "2a", 0.4082, 0.2465, 0.1623], ["S", "2a", 0.7556, 0.0226, 0.333], ["S", "2a", 0.759, 0.4753, 0.3365], ["S", "2a", 0.7712, 0.2414, 0.1246], ["S", "2a", 0.7728, 0.2481, 0.6]], "relaxed_in": "r²SCAN+rVV10", "starting_structure": "a calculated one from the Alexandria database"}, "values": {"sites": {"Np1": {"isomer_shift_mm_per_s": -3, "quadrupole_coupling_mm_per_s": null}, "Np2": {"isomer_shift_mm_per_s": -3, "quadrupole_coupling_mm_per_s": null}, "Np3": {"isomer_shift_mm_per_s": -16, "quadrupole_coupling_mm_per_s": null}}, "mean_isomer_shift_mm_per_s": -7}, "ground_state": {"method": "r²SCAN+rVV10", "program": "dft", "energy_above_hull_meV_per_atom": 114, "magnetic_order": "ferromagnetic", "kind_of_order_is_decided_in_this_method": false}, "notes_on_the_results": {"notes": ["At Np1 the calculation gives a quadrupole coupling eQVzz of +50.07 mm/s, from Vzz = +25.6 at 69° to its shortest bond (to S) and η = 0.65, with Vzz in 10²¹ V/m².", "At Np2 the calculation gives a quadrupole coupling eQVzz of −43.70 mm/s, from Vzz = −22.3 at 46° to its shortest bond (to S) and η = 0.96, with Vzz in 10²¹ V/m².", "At Np3 the calculation gives a quadrupole coupling eQVzz of +43.93 mm/s, from Vzz = +22.4 at 71° to its shortest bond (to S) and η = 0.96, with Vzz in 10²¹ V/m².", "No quadrupole coupling is given as a value, since the f shell may be partly filled, and this calculation can't be relied on for which of its orbitals are filled.", "No hyperfine field is given, since at Np it usually comes mostly from the 5f electrons' orbital moment, which needs spin–orbit coupling.", "The remaining notes are on the crystal's structure and ground state.", "The crystal's relaxation began in space group R3m with 14 atoms in the primitive cell, and didn't keep that symmetry.", "The magnetic order is undecided, since an order that lay near or below parallel spins in rougher runs has no final run on this structure.", "The ground state's band edges weren't searched for again with spin–orbit coupling, so its gap with that may be too wide."]}, "run_times": {"this_property": ["r²SCAN+rVV10 single point with electric field gradients, with its SCF unconverged, 2 runs (28 atoms, 48 k-points, spin-polarised, 800 eV cutoff): 54 min to 1.7 h each on 32 vCPUs (Intel Xeon).", "r²SCAN+rVV10 single point with electric field gradients (28 atoms, 48 k-points, spin-polarised, 800 eV cutoff): 84 min on 32 vCPUs (Intel Xeon).", "Together these used 129 vCPU-hours."]}}